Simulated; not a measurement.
{"formula": "BaMnNpO5", "space_group": "C2/c", "property": "relaxed structure and formation energy", "method": {"name": "r²SCAN+U (U = 1.7 eV on Mn)", "program": "dft", "known_error": "On oxides and halides with a U in our tests, it missed measured formation enthalpies by 0.03 eV per atom and volumes by 1% on average."}, "notes": ["A learned potential took the relaxation's first steps, and DFT finished it. No distortion of lower symmetry was looked for, except any that an order of spins or orbitals brings, so the crystal may be unstable against one.", "The values with spin–orbit coupling rest on a further run, with no atom moved and the spins started along c. All the others leave it out. With Pa to Cm we haven't tested the coupling's effect on the formation energy against measurement, and it can differ much between functionals and between programs.", "The hull is built from a list of measured and predicted phases of these elements, in the same method. Most of those were relaxed by a learned potential and then loosely by DFT, which in a few left the potential's cell as it was.", "The energies of the metals with a U, and of O₂, F₂ and Cl₂, each have a shift that is fitted to measured formation enthalpies.", "A label such as O1 counts that element's sites, in the structure's order.", "The formation energy is relative to bcc Ba, Mn's fitted energy, α-Np and O₂'s fitted energy.", "Our list of phases has no other structure of this formula, so none was compared.", "A partly filled 5f shell has several states in r²SCAN, and a calculation can end in one that is up to 0.1 eV per atom above the lowest, with another gap and another ranking of the magnetic orders.", "The moments on neptunium are the spins alone, without the orbital moment, which opposes the spin and is usually as large or larger. The real moments on neptunium, and their order, may be quite different, or they may vanish.", "Neptunium has no stable isotope, so this crystal is radioactive.", "With spin–orbit coupling a gap in r²SCAN+U is usually too narrow, so it needn't be nearer the real one than the gap without.", "r²SCAN+U can choose the wrong magnetic order, or give one to a crystal that really has none."], "caution": "Some of these results are doubtful; see the notes after them.", "structure": {"cell": {"a": 7.332, "b": 9.915, "c": 8.071, "beta": 114.5}, "sites": [["Ba", "4e", 0, 0.3291, 0.25], ["Mn", "4e", 0, 0.6908, 0.25], ["Np", "4a", 0, 0, 0], ["O", "4e", 0, 0.0629, 0.25], ["O", "8f", 0.09, 0.1947, 0.5902], ["O", "8f", 0.2084, 0.4441, 0.9068]], "relaxed_in": "r²SCAN+U (U = 1.7 eV on Mn)", "before_relaxation": {"source": "a calculated one from the Alexandria database", "space_group": "C2/c", "cell": {"a": 7.528, "b": 10.006, "c": 8.192, "beta": 115.89}, "sites": [["Ba", "4e", 0, 0.3265, 0.25], ["Mn", "4e", 0, 0.6924, 0.25], ["Np", "4a", 0, 0, 0], ["O", "4e", 0, 0.0586, 0.25], ["O", "8f", 0.0877, 0.1958, 0.5874], ["O", "8f", 0.2116, 0.4457, 0.9005]]}}, "values": {"formation_energy_eV_per_atom": -2.995, "energy_above_hull_meV_per_atom": 61, "band_gap_eV": 1.38, "gap_is_direct": false, "least_direct_gap_eV": 1.54, "density_g_per_cm3": 6.34, "volume_Å3_per_atom": 16.68, "magnetic_order": "ferromagnetic", "kind_of_order_is_decided_in_this_method": true, "net_moment_μB_per_formula_unit": 6.0, "formation_energy_with_spin_orbit_eV_per_atom": -3.029, "band_gap_with_spin_orbit_eV": 1.21, "dimensions_of_bonding": 3, "is_polar": false, "nearest_neighbours_Å": {"Mn–O": 2.02, "Np–O": 2.03, "Ba–O": 2.64}, "neighbours": {"Ba": "7 O at 2.64 to 2.87 Å", "Mn": "4 O (2 at 2.02 and 2 at 2.03 Å) [MnO₄ tetrahedron, angles 98 to 114°]", "Np": "6 O (2 at 2.03, 2 at 2.07 and 2 at 2.11 Å) [NpO₆ octahedron, angles 86 to 94°]", "O1": "2 Np at 2.11 Å (146° apart) and 1 Ba at 2.64 Å", "O2": "1 Mn at 2.02 Å, 1 Np at 2.07 Å and 2 Ba at 2.75 and 2.87 Å", "O3": "1 Np at 2.03 Å, 1 Mn at 2.03 Å and 1 Ba at 2.72 Å"}, "shortest_distances_of_other_pairs_Å": {"Ba–Mn": 3.59, "Mn–Np": 3.67, "Ba–Np": 3.77}, "lowest_mixture_of_other_formulas": [{"formula": "BaNpO4", "space_group": "Pbcm", "share_of_atoms": 0.375, "formation_energy_eV_per_atom": -3.384, "structure_is_from": "the Materials Project"}, {"formula": "Ba2MnNpO6", "space_group": "Fm-3m", "share_of_atoms": 0.312, "formation_energy_eV_per_atom": -3.14, "structure_is_by_analogy": true}, {"formula": "Mn3O4", "space_group": "I4_1/amd", "share_of_atoms": 0.219, "formation_energy_eV_per_atom": -2.061}, {"formula": "NpO2", "space_group": "Fm-3m", "share_of_atoms": 0.094, "formation_energy_eV_per_atom": -3.787, "structure_is_from": "the Materials Project"}], "energy_above_that_mixture_meV_per_atom": 61}, "notes_on_the_results": {"notes": ["Through its 7 O, Ba shares edges with 2 Ba, 1 Mn and 4 Np, and corners with 4 Mn. Through its 4 O, Mn shares an edge with 1 Ba, and corners with 4 Ba and 4 Np. Through its 6 O, Np shares edges with 4 Ba, and corners with 4 Mn and 2 Np (Np–O–Np 146°).", "The gap depends on the magnetic order: on the k-points of the final runs in r²SCAN+U, an order with opposed spins at +4.4 meV per Mn or Np atom has a gap about 0.3 eV wider than the given order's.", "Occupations of the d shells' natural orbitals, out of 1 for each spin, with U = 1.7 eV on Mn: Mn, majority 0.99 × 2, 0.98, 0.97 × 2 and minority 0.09, 0.08 × 2, 0.04 × 2.", "The band gap is indirect, from the zone-boundary point k = (0, 1, 0) to Γ. Both edges of the gap belong to the majority spin. The least direct gap within one spin lies at the zone-boundary point k = (0, 1, 0). r²SCAN puts the filled 5f levels of neptunium too high and the empty ones too low, so the real gap may be much wider than r²SCAN's, as it was by 1.5 to 2 eV in our tests of three dioxides. Here k is in the reciprocal axes of the conventional cell."]}, "run_times": {"relaxation_and_ground_state": ["The learned potential PET-OMat, first guess at the structure, which DFT may not use (16 atoms): 10 s on 4 vCPUs (Intel Xeon).", "r²SCAN+U single point, 7 runs (16 atoms, spin-polarised): from 31 s (48 k-points, light settings) to 38 s (36 k-points) on 4 vCPUs, summing to 4.0 min.", "r²SCAN+U single point, 20 runs (spin-polarised): from 19 s (32 atoms, 24 k-points, light settings) to 1.9 min (32 atoms, 90 k-points) on 16 vCPUs, summing to 14 min.", "r²SCAN+U relaxation, 3 runs (spin-polarised): from 94 s (16 atoms, 36 k-points, 8 steps) to 9.6 min (32 atoms, 24 k-points, 22 steps) on 16 vCPUs (AMD EPYC), summing to 16 min.", "r²SCAN+U single point with band energies, 3 runs (16 atoms, 180 k-points, spin-polarised): from 30 s (bands at 33 k-points) to 34 s (bands at 21 k-points) on 16 vCPUs (AMD EPYC), summing to 98 s.", "r²SCAN+U single point with band energies (16 atoms, 24 k-points, bands at 14 k-points, spin-polarised): 48 s on 4 vCPUs (Intel Xeon).", "r²SCAN+U+SOC single point with band energies, 2 runs (16 atoms, 24 k-points): 75 s (bands at 14 k-points) and 6.9 min (with a search for the band edges over many further k-points) on 16 vCPUs.", "Together these used 11 vCPU-hours."]}}